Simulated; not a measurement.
{"formula": "La2ZnRuO6", "space_group": "R-3", "property": "electric field gradients and quadrupole couplings", "method": {"name": "r²SCAN", "program": "dft", "known_error": "In our tests on 74 crystals, none a known magnet or with a U, 83 quadrupole couplings lay typically 10% from the measured ones, but small ones can be far off, and in four salts with nearly degenerate d orbitals Fe's Mössbauer splittings were mostly 1.6 to 3 times too large."}, "notes": ["The gradients are for atoms at rest. Vzz is the tensor's principal value of largest size. A coupling is the size of eQVzz/h, for the isotope's tabulated quadrupole moment Q (Stone, IAEA, INDC(NDS)-0833, 2021).", "The gradients are those of the magnetic state, whose order, uneven filling of the orbitals or slight distortion can give a site a gradient or an asymmetry that the structure's symmetry forbids. Where it makes a site's atoms differ, the largest is given. An NQR line leaves out the hyperfine field of that order, which would split it.", "The remaining notes are on the crystal's structure and ground state.", "r²SCAN can choose the wrong magnetic order, or give one to a crystal that really has none."], "caution": "The crystal's structure or ground state is in some doubt; see the notes after the results.", "values": {"sites": {"La": {"Vzz_1e21_V_per_m2": 9.93, "asymmetry": 0.0, "Vzz_axis": "along c", "isotope": "139La", "quadrupole_coupling_size_MHz": 49.5, "highest_NQR_line_MHz": 10.6}, "Zn": {"Vzz_1e21_V_per_m2": 1.43, "asymmetry": 0.0, "isotope": "67Zn", "quadrupole_coupling_size_MHz": 4.22, "highest_NQR_line_MHz": 1.27}, "Ru": {"Vzz_1e21_V_per_m2": -17.4, "asymmetry": 0.0, "isotope": "101Ru", "quadrupole_coupling_size_MHz": 194, "highest_NQR_line_MHz": 58.2}, "O": {"Vzz_1e21_V_per_m2": 6.54, "asymmetry": 0.17, "isotope": "17O", "quadrupole_coupling_size_MHz": 4.05, "highest_NQR_line_MHz": 1.21}}}, "structure": {"cell": {"a": 5.707, "c": 13.172}, "sites": [["La", "6c", 0, 0, 0.2519], ["Zn", "3a", 0, 0, 0], ["Ru", "3b", 0, 0, 0.5], ["O", "18f", 0.0057, 0.4224, 0.2482]], "relaxed_in": "r²SCAN", "starting_structure": "a calculated one from the Alexandria database"}, "ground_state": {"method": "r²SCAN", "program": "dft", "energy_above_hull_meV_per_atom": 11, "magnetic_order": "ferromagnetic"}, "notes_on_the_results": {"notes": ["The remaining notes are on the crystal's structure and ground state.", "Without a U, the gap in r²SCAN of a compound with moments on an open d shell can be several times too narrow.", "The ground state leaves out spin–orbit coupling, which is strong on Ru, and can change or remove the moments, and with them the order and any gap."]}, "run_times": {"this_property": ["r²SCAN single point with electric field gradients (10 atoms, 8×8×8 k-mesh, spin-polarised): 17 s on 16 vCPUs (AMD EPYC)."]}}